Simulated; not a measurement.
{"formula": "Rb2KNaI4", "space_group": "P2/m", "property": "Bader charges", "method": {"name": "r²SCAN+rVV10, with Bader's analysis of the density", "program": "our DFT code", "known_error": "In our tests on over 100 crystals, our DFT code's and VASP's mean charges of an element differed by 0.01 e in the median, and by about 0.3 e at most, in perchlorates, where our DFT code's match a calculation with all the electrons."}, "notes": ["A Bader charge is not an oxidation state: in a salt it's usually smaller, and in an alloy it also counts how the atoms share the space.", "Our own script averages the atoms' charges, and gives any maximum of the density on a bond between two like atoms of a non-metal or metalloid to those atoms.", "The values leave out spin–orbit coupling.", "The remaining notes are on the crystal's structure and ground state.", "The gap of a halide in r²SCAN+rVV10 is typically 25 to 35% too narrow, by our tests.", "With spin–orbit coupling a gap in r²SCAN+rVV10 is usually too narrow, so it needn't be nearer the real one than the gap without."], "values": {"mean_charges_e": {"Rb": 0.82, "K": 0.82, "Na": 0.88, "I": -0.83}, "mean_basin_volumes_Å3": {"Rb": 30.3, "K": 22.2, "Na": 11.3, "I": 62.0}}, "structure": {"cell": {"a": 8.557, "b": 4.93, "c": 8.643, "beta": 109.13}, "sites": [["Rb", "1a", 0, 0, 0], ["Rb", "1e", 0.5, 0.5, 0], ["K", "1f", 0, 0.5, 0.5], ["Na", "1g", 0.5, 0, 0.5], ["I", "2m", 0.2551, 0, 0.729], ["I", "2n", 0.2697, 0.5, 0.2772]], "relaxed_in": "r²SCAN+rVV10", "starting_structure": "a calculated one from the Alexandria database"}, "ground_state": {"method": "r²SCAN+rVV10", "program": "our DFT code", "energy_above_hull_meV_per_atom": 17, "magnetic_order": "none"}, "run_times": {"this_property": ["Our DFT code, r²SCAN+rVV10 single point with Bader charges (8 atoms, 120 k-points): 51 s on 4 vCPUs (Intel Xeon)."]}}